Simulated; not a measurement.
{"formula": "Ag2Ga2TeSe3", "space_group": "C2", "property": "lattice thermal conductivity", "of": {"temperature_K": 600}, "method": {"name": "the phonons' Boltzmann equation with three-phonon, four-phonon and isotope scattering, and wave-like tunnelling between branches, on forces from r²SCAN+rVV10", "program": "The DFT code, phono3py 4.13 and FourPhonon 1.3, with our own scripts for the force constants", "known_error": "In our tests near 300 K, some in PBEsol, crystals that were too anharmonic for this method or had imaginary modes came out at 0.3 to 4 times the measured value."}, "notes": ["Te and Se are ordered here on sites with like surroundings, over which a real sample may mix them at random. The conductivity is the ordered model's. Scattering by disorder is left out, so the disordered alloy's may be several times lower, above all where it mixes unlike masses.", "An element's sites are numbered in the order in which the structure lists them.", "Wavevectors q are in the reciprocal axes of the conventional cell.", "The values leave out spin–orbit coupling.", "The remaining notes are on the crystal's structure and ground state.", "r²SCAN+rVV10 puts Cu's and Ag's filled d levels too high, so such a compound's gap is typically 0.6 to 1.1 eV too narrow, and can close."], "caution": "Some of these results are doubtful; see the notes after them.", "values": {"conductivity_W_per_m_K": null}, "structure": {"cell": {"a": 12.629, "b": 6.01, "c": 6.144, "beta": 117.71}, "sites": [["Ag", "4c", 0.1343, 0, 0.8754], ["Ga", "4c", 0.1276, 0.4748, 0.3867], ["Te", "2a", 0, 0.7146, 0], ["Se", "2b", 0, 0.2561, 0.5], ["Se", "4c", 0.251, 0.2306, 0.286]], "relaxed_in": "r²SCAN+rVV10", "starting_structure": "a calculated one from the Materials Project"}, "ground_state": {"method": "r²SCAN+rVV10", "program": "dft", "energy_above_hull_meV_per_atom": 12, "magnetic_order": "none"}, "notes_on_the_results": {"notes": ["The conductivity isn't settled, since in displacements as large as thermal motion's at 600 K the cubic forces are 32.2% of the harmonic ones, and we trust force constants of the lattice at rest only up to 30%. The fitted force constants give no imaginary phonon.", "Its phonons' widths are on average 12.9% of their frequencies, where we trust this perturbation theory only up to 8%. Without four-phonon scattering, whose calculated rates are unsure once they are so high, the mean width would be 8.4%. The solution itself came to 0.39 W/(m K), as a mean over directions. That and the figures below may be far off, and count as no values. In our tests, crystals that were too anharmonic mostly came out at 0.4 to 0.9 times their measured conductivities, but CuI at 4 times. The force constants were fitted to the forces in 178 randomly displaced supercells, with Born charges found by perturbation theory with r²SCAN.", "By direction, the solution came to 0.38 W/(m K) along a, 0.38 along b and 0.41 along c.", "The heat capacity is 1.59 MJ/(m³ K). In displacements as large as classical thermal motion's, the cubic forces are 32% of the harmonic ones. The strongest bonds set that figure, which says little of a loosely held atom. Over all the modes, most of which carry little heat, the phonons' widths are on average 12.9% of their frequencies, and would be 8.4% without four-phonon scattering. Four-phonon collisions make 41% of the scattering of those that carry the heat.", "Half of the heat is carried by phonons below 38 cm⁻¹, and nine tenths below 99, in a spectrum that reaches 260 and whose widest gap runs from 185 to 216. Half is carried by free paths of over 1.7 nm, in modes that hold 2.8% of the heat capacity. Half is carried by phonons that are faster than 1.3 km/s, and half by those that live longer than 1.4 ps. These medians follow whichever modes still carry the heat, so more scattering can raise them.", "By frequency, in steps of 20 cm⁻¹ from zero, the shares of the heat are 23, 32, 14, 9, 13, 3, 2 and 1%, with 5% above 160. By branch, counted from the lowest at each wavevector, the first 6 carry 17, 15, 9, 7, 15 and 4%, and the other 18 together 32%.", "These are the 8 modes with the largest shares of the heat on this mesh of 1,430 wavevectors, each with its number of equivalent wavevectors, its frequency, speed and lifetime, and their joint share: branch 1 at q = (0, 0, 1/11), ×2, 9 cm⁻¹, 1.8 km/s, 28 ps, 2.5%; branch 1 at q = (0, 1/13, 1/11), ×4, 10 cm⁻¹, 1.5 km/s, 16 ps, 1.5%; branch 2 at q = (0, 1/13, 0), ×2, 9 cm⁻¹, 2.0 km/s, 16 ps, 1.3%; branch 1 at q = (1/5, 0, −1/11), ×2, 8 cm⁻¹, 1.4 km/s, 24 ps, 1.3%; branch 1 at q = (1/5, 1/13, 0), ×4, 9 cm⁻¹, 1.4 km/s, 14 ps, 1.2%; branch 3 at q = (0, 1/13, 0), ×2, 15 cm⁻¹, 3.5 km/s, 5.1 ps, 1.2%; branch 2 at q = (1/5, 0, −1/11), ×2, 12 cm⁻¹, 1.9 km/s, 11 ps, 1.2%; branch 5 at q = (1/5, 1/13, −1/11), ×4, 30 cm⁻¹, 3.0 km/s, 2.8 ps, 1.1%. The modes nearest Γ also stand for the longer waves that the mesh misses, so their shares, and those of the lowest frequencies, depend on the mesh. The four-phonon rates are sampled at random, so the lifetime and share of a mode that is scattered mostly that way can be far off.", "It would be 47% higher without four-phonon scattering, the same with one isotope of each element, and 1% lower by relaxation times, which treat every collision as resisting the flow. Tunnelling between modes gives 47% of it, or 0.18 W/(m K), which is left out of the shares of the heat above. Our own correction for the longest sound waves, which phono3py's mesh samples poorly, gives 4% of the conductivity. In grains of 100 nm, whose walls scatter every phonon, it is 0.38 W/(m K), or 97% as much. Of the heat in those grains, tunnelling aside, half is carried below 39 cm⁻¹ and nine tenths below 102, and the lowest three branches carry 39%. With the bulk crystal's tunnelling, the conductivity within such a grain is 0.36 W/(m K) along a, 0.37 along b and 0.40 along c. Tunnelling isn't calculated again for the mean values without four-phonon scattering, with one isotope of each element and in grains, but is held at 0.18 W/(m K).", "By the fitted force constants, the lowest optical mode at Γ is 19 cm⁻¹, with 62% of its kinetic energy on Ag, 19% on Se (11% on Se2) and 14% on Te; and the lowest mode of the waves that double the cell, at the zone-boundary point q = (1, 0, 0), is 21 cm⁻¹, with 65% of its kinetic energy on Ag, 18% on Te and 17% on Se. Under 40 cm⁻¹ the fit can be off by tens of cm⁻¹, and can hide a weak instability.", "At 600 K its phonons are strongly damped. Heat then also shifts their frequencies, which is left out, and can change the value by a third or more.", "A separate calculation of its harmonic spectrum, by frozen waves, found no imaginary mode at its own wavevectors."]}, "run_times": {"this_property": ["Drawing of randomly displaced supercells: 2 s on 4 vCPUs (AMD EPYC).", "r²SCAN+rVV10 single point, 182 runs: from 12 s (24 atoms, 12 k-points) to 3.0 min (40 atoms, 6 k-points) on 4 vCPUs, summing to 1.9 h.", "r²SCAN DFPT permittivity and Born charges with their ground state (8 atoms, 120 k-points, 7×7×7 k-mesh for the density and further k-points of its own for the field's response): 8.1 min on 4 vCPUs (AMD EPYC).", "phono3py and FourPhonon, phonon Boltzmann transport with three-phonon scattering and randomly sampled four-phonon processes, after a fit of force constants to given forces (8 atoms, 1,430 three-phonon q-points): 4.5 min on 16 vCPUs (AMD EPYC).", "Together these used 9.4 vCPU-hours."]}}